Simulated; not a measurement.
{"formula": "Rb4PdAs2S8", "space_group": "P-1", "property": "band gap under pressure", "method": {"name": "r²SCAN+rVV10, from cells of slightly less and more volume with the shape and atoms relaxed, at 0 K", "program": "dft", "known_error": "In our tests of r²SCAN on nine mostly stiff crystals without moments, the gap's dE/d ln V was on average 1.0 eV from the measured one and its dE/dP 7 meV per GPa, though a soft crystal's error per GPa can be many times that."}, "notes": ["The remaining notes are on the crystal's structure and ground state.", "The gap in r²SCAN+rVV10 is typically 20 to 30% too narrow, by our tests."], "caution": "Some of these results are doubtful; see the notes after them.", "structure": {"cell": {"a": 6.644, "b": 7.07, "c": 9.283, "alpha": 88, "beta": 78.1, "gamma": 83.79}, "sites": [["Rb", "2i", 0.2665, 0.7804, 0.5077], ["Rb", "2i", 0.3047, 0.3216, 0.1287], ["Pd", "1a", 0, 0, 0], ["As", "2i", 0.1619, 0.2752, 0.7329], ["S", "2i", 0.1507, 0.8112, 0.1712], ["S", "2i", 0.2305, 0.2671, 0.4972], ["S", "2i", 0.2147, 0.5386, 0.8155], ["S", "2i", 0.3171, 0.0305, 0.8377]], "relaxed_in": "r²SCAN+rVV10", "starting_structure": "a guess, made by putting other elements into another crystal's structure, and relaxing or resizing it with learned potentials"}, "values": {"gap_slope_with_pressure_meV_per_GPa": -14.2, "gap_slope_with_log_volume_eV": 0.21, "least_direct_gap_slope_with_log_volume_eV": -0.58, "hydrostatic_bulk_modulus_GPa": 14.7}, "ground_state": {"method": "r²SCAN+rVV10", "program": "dft", "energy_above_hull_meV_per_atom": 0, "band_gap_eV": 1.91, "magnetic_order": "none"}, "notes_on_the_results": {"notes": ["With 2% less and more volume (steps of 0.02 in ln V), and the shape and atoms relaxed, the pressure changes by +0.31 and −0.28 GPa, which is a bulk modulus of 14.7 GPa. Each 1% of volume changes a by 0.26%, b by 0.25% and c by 0.28%, and the angles too.", "The r²SCAN+rVV10 gap changes by −4 meV when squeezed and by +4 meV when stretched, so dE/d ln V is 0.21 eV and dE/dP is −14.2 meV per GPa.", "The least direct gap changes by +14 meV when squeezed and by −9 meV when stretched, so its dE/d ln V is −0.58 eV and its dE/dP is 39.2 meV per GPa.", "A slope of under 1 eV in the volume is within the method's error, so even its sign is unsure."]}, "run_times": {"this_property": ["r²SCAN+rVV10 relaxation in a fixed cell, 11 runs (15 atoms, 96 k-points): from 13 s (3 steps) to 26 s (5 steps) on 16 vCPUs (AMD EPYC), summing to 3.5 min.", "r²SCAN+rVV10 single point with band energies, 3 runs (15 atoms, 24 k-points): from 5 s (bands at 49 k-points) to 22 s (bands at 50 k-points) on 16 vCPUs, summing to 33 s.", "Together these used 65 vCPU-minutes."]}}